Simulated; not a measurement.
{"formula": "BaSnF4", "space_group": "P4/nmm", "property": "one free layer's structure and bands, and the energy to peel it off the crystal", "method": {"name": "r²SCAN+rVV10, with HSE06 for the gap that is marked so", "program": "dft", "known_error": "In our tests its exfoliation energies lay within the wide scatter of measurements for three crystals and 35% under the one measurement for a fourth, the gaps of 11 monolayers were on average a fifth narrower than tunnelling spectra give on a substrate (which itself narrows them), and the ionisation energies of three dichalcogenides were within 0.15 eV of the usual values on a substrate, so that with the narrow gaps their affinities came out 0.4 to 0.6 eV too large, while wide-gap BN's ionisation energy was 1.5 eV too small. Those tests were all without HSE06."}, "notes": ["The layer's other figures leave out spin–orbit coupling.", "The layer was relaxed with about 14 Å of vacuum between its images, keeping its symmetry, and wasn't tested for distortions or unstable vibrations. Its cell is converged to about 0.3% by its stress, with any steps made between relaxations in fixed cells.", "The space group and the ground state are the bulk crystal's, as are the sizes of the errors in the later notes, though their warnings about the method hold for the layer too.", "The remaining notes are on the crystal's structure and ground state.", "The gap of a halide in r²SCAN+rVV10 is typically 25 to 35% too narrow, by our tests."], "caution": "Some of these results are doubtful; see the notes after them.", "values": {"exfoliation_energy_meV_per_Å2": 19.9, "exfoliation_energy_meV_per_atom": 31, "layer_band_gap_eV": 4.52, "layer_gap_is_direct": false, "layer_least_direct_gap_eV": 4.95, "layer_valence_top_at": "M", "layer_conduction_bottom_at": "X", "layer_band_gap_hse06_eV": 5.08, "layer_band_gap_with_spin_orbit_eV": 4.51, "layer_ionisation_energy_eV": 5.95, "layer_electron_affinity_eV": 1.43, "layer_magnetic_order": "none", "layer_thickness_between_outermost_nuclei_Å": 8.26, "layer_strain_when_freed_percent": 0.0, "layer_spacing_in_the_crystal_Å": 10.82, "shortest_contact_between_layers_Å": 3.91}, "structure": {"free_layer": {"layer_group_in_its_standard_setting": "p4/nmm", "cell": {"a": 4.307, "b": 4.307, "gamma": 90.0}, "columns": ["element", "x", "y", "height_Å"], "atoms": [["Ba", 0.5, 0.5, -1.481], ["Ba", 0.0, 0.0, 1.481], ["Sn", 0.0, 0.0, -4.128], ["Sn", 0.5, 0.5, 4.128], ["F", 0.0, 0.5, -3.46], ["F", 0.5, 0.0, -3.46], ["F", 0.0, 0.0, -2.051], ["F", 0.0, 0.5, 0.0], ["F", 0.5, 0.0, 0.0], ["F", 0.5, 0.5, 2.051], ["F", 0.0, 0.5, 3.46], ["F", 0.5, 0.0, 3.46]], "relaxed_in": "r²SCAN+rVV10"}, "bulk_crystal": {"origin_choice": 2, "cell": {"a": 4.307, "c": 10.823}, "sites": [["Ba", "2c", 0.25, 0.25, 0.1367], ["Sn", "2c", 0.25, 0.25, 0.6199], ["F", "2a", 0.75, 0.25, 0], ["F", "2c", 0.25, 0.25, 0.8116], ["F", "4f", 0.75, 0.25, 0.3186]], "relaxed_in": "r²SCAN+rVV10", "starting_structure": "a calculated one from the Materials Project"}}, "ground_state": {"method": "r²SCAN+rVV10", "program": "dft", "energy_above_hull_meV_per_atom": 0, "magnetic_order": "none"}, "notes_on_the_results": {"notes": ["Where the edges lie is less sure than the gap, since other valleys may come close.", "In HSE06, by the DFT code, at the same positions and without spin–orbit coupling, the layer's gap is 5.08 eV, indirect by 0.50 eV. The crystal's gap in HSE06 is 4.40 eV.", "In the DFT code's r²SCAN+rVV10, the layer's gap is 4.51 eV with spin–orbit coupling and 4.52 eV without.", "The shortest contact between the crystal's layers is Sn–F, which may be partly a chemical bond, unlike those in the van der Waals crystals of our tests."]}, "run_times": {"this_property": ["r²SCAN+rVV10 single point, 5 runs (12 atoms): from 7 s (25 k-points, cell with vacuum) to 11 s (108 k-points) on 4 vCPUs, summing to 44 s.", "r²SCAN+rVV10 relaxation in a fixed cell (12 atoms, 36 k-points, cell with vacuum, 5 steps): 69 s on 4 vCPUs (Intel Xeon).", "r²SCAN+rVV10 single point with band energies, 2 runs (12 atoms, bands at 38 k-points, cell with vacuum): 5 s (32 k-points) and 10 s (36 k-points) on 16 vCPUs (AMD EPYC).", "r²SCAN+rVV10 single point with band energies, 2 runs (12 atoms, bands at 22 k-points, cell with vacuum): 23 s (36 k-points) and 23 s (32 k-points) on 4 vCPUs (Intel Xeon).", "HSE06 single point with band energies, 2 runs (12 atoms): 23 s (36 k-points, bands at 3 k-points) and 50 s (25 k-points, bands at 4 k-points, cell with vacuum) on 16 vCPUs (AMD EPYC).", "r²SCAN+rVV10+SOC single point with band energies (12 atoms, 25 k-points, bands at 12 k-points, cell with vacuum): 45 s on 16 vCPUs (AMD EPYC).", "Together these used 46 vCPU-minutes."]}}